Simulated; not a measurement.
{"formula": "Rh2PtGe4", "space_group": "C2/m", "property": "Bader charges", "method": {"name": "r²SCAN, with Bader's analysis of the density", "program": "our DFT code", "known_error": "In our tests on over 100 crystals, our DFT code's and VASP's mean charges of an element differed by 0.01 e in the median, and by about 0.3 e at most, in perchlorates, where our DFT code's match a calculation with all the electrons."}, "notes": ["Sites are numbered by element in the order of the structure's list, and are given only where an element's atoms differ by 0.05 e or more.", "A Bader charge is not an oxidation state: in a salt it's usually smaller, and in an alloy it also counts how the atoms share the space.", "Our own script averages the atoms' charges, and gives any maximum of the density on a bond between two like atoms of a non-metal or metalloid to those atoms.", "Electrons between the atoms, as in an electride, count as an atom's unless the density has a maximum there.", "The values leave out spin–orbit coupling."], "values": {"mean_charges_e": {"Rh": -0.49, "Pt": -0.74, "Ge": 0.43}, "charges_of_unlike_sites_e": {"Ge1": 0.36, "Ge2": 0.49}, "mean_basin_volumes_Å3": {"Rh": 16.8, "Pt": 20.1, "Ge": 15.3}}, "structure": {"cell": {"a": 12.332, "b": 3.31, "c": 6.229, "beta": 115.29}, "sites": [["Rh", "4i", 0.2547, 0, 0.3072], ["Pt", "2a", 0, 0, 0], ["Ge", "4i", 0.0927, 0, 0.4614], ["Ge", "4i", 0.35, 0, 0.0285]], "relaxed_in": "r²SCAN", "starting_structure": "a calculated one from the Alexandria database"}, "ground_state": {"method": "r²SCAN", "program": "our DFT code", "energy_above_hull_meV_per_atom": 65, "magnetic_order": "none"}, "run_times": {"this_property": ["Our DFT code, r²SCAN single point with Bader charges (7 atoms, 864 k-points): 14 s on 16 vCPUs (AMD EPYC)."]}}